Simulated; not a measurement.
{"what": "the S 2p, Si 2p and O 1s XPS lines at a defect", "defect": "one of the stack's own Si–Si bonds", "passivant": "S", "place": "1.6 Å into the Si from interface 1, Si(001) under SiO₂", "stack": "SiO₂ on Si(001) (model 3)", "series": ["XPS lines: the passivants of one bond (at Si89–Si104, one of the stack's own Si–Si bonds) in a stack of SiO₂ on Si(001) (model 3), by the passivant"], "model": "The clean cell has 208 atoms and is 10.9 × 10.9 Å in the plane. It repeats 18 Å of Si and 12 Å of amorphous SiO₂, with no vacuum. In the plane the Si has r²SCAN's lattice constant (a = 5.444 Å). The film is one small, fully bonded network of about 2.2 g/cm³, which stands in for the glass. The channel's atoms with one, two and three bonds to O number 2, 5 and 2 at interface 1, and 2, 5 and 0 at interface 2. The cell is one of 48 networks that were annealed by switching bonds under a model of springs, with six H atoms on chosen sorts of site. The learned potential PET-MAD relaxed the lowest, and r²SCAN chose among eight for a low energy, a clean gap, a small field in the channel and a usual density. The cell was aged until 47 anneals and pushes with PET-MAD proposed nothing that r²SCAN put 0.01 eV lower. r²SCAN then relaxed its atoms and its period. A real interface has many local structures, and this is only one. The disorder of so small a cell leaves a built-in field of about 0.5 V/nm in the film, in HSE06, which shifts its levels with depth.", "method": "XPS binding energies by ΔSCF in VASP 6.6.1, with plane waves to 420 eV and PAW potentials, in the screened hybrid HSE06, the meta-GGA r²SCAN and the GGA PBEsol, each self-consistent. A binding energy is the total energy with one core electron taken from one atom, less the ground state's, with the atoms held. The valence electrons relax about the hole. The hole is spherical and has no spin, and the other core electrons are frozen, so there are no multiplets, spin–orbit splittings, satellites or widths. The structures were relaxed beforehand in our DFT code's HSE06. The runs have the one k-point (¼, ¼, ¼). The electron leaves the cell, and the hole's periodic images are removed by this study's own solution of Komsa and Pasquarello's model, with the layers' calculated optical permittivities. That leaves a lone hole at its nearest interface, with the thick layer on each side going on for ever, and with any layer of under 8.5 Å between them as it is. No layer has free carriers. The defect has the lowest form that a search found near its site, from starts that were built by rule or proposed by learned potentials. It's named as it was built, and its bonds show what it became. Only a few of the added and near atoms have a hole. Most near ones were picked for a bond to an added atom or for the largest change of their potential in our DFT code, so they aren't typical. Each charge has the spin that a search for lower electronic states found in our DFT code, and keeps it with the hole. Of the charges that stayed at the defect, those given are up to three that HSE06 has lowest as the Fermi level crosses the gap of Si, with the one at its top, and the neutral one of a bare O vacancy. None under −4 was tried, and those over +4 only for some impurities and added protons. The defect's own images are removed by that model too, with static permittivities, and its cell is lined up with the clean stack at the far atoms. The PAW files are H, O, S_GW and Si_GW. VASP's warning from BRMIX comes once, as a charged cell's run starts from neutral atoms' densities, and is harmless there. Where mixing didn't settle, a run went on by direct minimisation, and any error from FEXCP is that first try's.", "known_errors": "Against measurements, this study's HSE06 values (r²SCAN's at metals) were off on average by 0.32 eV (28.4%) in 55 shifts of atoms at interfaces or defects (with the right sign in 50 of the 51 of 0.3 eV or more), 0.33 eV (12.1%) in 16 shifts between layers (with the right sign in 16 of the 16 of 0.3 eV or more) and 0.42 eV (42% of a typical shift of 1 eV) in 38 lines counted from another element's or from a metal's Fermi level. Our marks are 25% with nine right signs in ten for each of the first two groups, and 0.5 eV for the third. By those, the first misses. Without GeO₂'s values, whose miss led us to change Ge's PAW file, the first group was 0.29 eV (26.6%) off, and the first misses. 49 more measured values have no calculated one. A measured peak's assignment to a bonding is itself often inferred, and some were measured on another shell, as Ga's and Ge's 3d. Of the shifts in the first two groups, Si's 36 were 0.20 eV (10.8%) off; O's 12 were 0.50 eV (32.1%) off. As a test of the frozen core, HSE06's shifts between gas molecules were set against all-electron ΔSCF in PySCF: S 2p was, on average over 2 shifts, 0.52 eV (7%) too large; Si 2p was, on average over 5 shifts, 0.26 eV (12%) too large; O 1s was, on average over 15 shifts, 0.02 eV (1%) off. In r²SCAN, a cell of twice the area moved six shifts in three clean stacks by up to 0.04 eV (4% of a shift of 1 eV), and a 4 × 4 mesh of k-points by up to 0.01. A shift between two layers includes this model's interface dipole. Its error can only be judged from the band offsets, which have the functional's own error too. In our DFT code's HSE06 its barrier for holes from Si into amorphous SiO₂, as a mean over its interfaces, is 0.69 eV (15%) under the median of 4 laboratories' measurements. Over this study's defects the size checks average 0.02, 0.03 and 0.07 eV at charges 0, ±1 and ±2 (about 9, 3 and 6% of the initial-state changes), though far-reaching forms have none. At ±3 and ±4, where few have one, the correction for the defect's images averages 0.4 eV (25%). No higher charge has one, so those are the least sure. ", "conventions": "A shift is positive where the binding energy is higher, and counts from a layer's mean line in the clean stack: Si 2p from that of the Si and O 1s from that of the amorphous SiO₂. A mean line is that of the layer's regular inner atoms, with their mean initial state and the mean screening of up to three of them. A shift's initial-state part is that of the core's Kohn–Sham level in the ground state, and its final-state part is the rest, which comes from how the hole is screened. Each binding energy is calculated as a difference from the same line in a gas, and put on an absolute scale by the measured S 2p₃/₂ at 170.2 eV in H₂S (as given in Jolly, Lawrence Berkeley Laboratory report LBL-2565, 1974), Si 2p at 107.3 eV in SiH₄ (as given in Ozaki, arXiv:1607.05544, 2016) and O 1s at 539.9 eV in H₂O (as given in Huang, J. Chem. Theory Comput., 20, 7990, 2024). A shift uses no measured value. The valence edge of Si is its bulk's, at the layer's middle in the clean stack, in each functional's own bands, and a crystal's includes spin–orbit coupling. Its distance from this cell's last filled level is our DFT code's, with r²SCAN's for PBEsol. A measurement from the Fermi level is higher by that level's height over the edge. An IAO charge is an atom's charge in our DFT code's intrinsic atomic orbitals, in HSE06, without the hole. Atoms keep their numbers in the clean stack. A depth counts from the plane that divides two layers, which an interface's own atoms can lie on either side of. Both interfaces are Si(001) under SiO₂. Added atoms follow the last. A change is an atom's binding energy with the defect, less its own in the clean stack. Places in Å count from the defect's centre, with z across the layers.", "mean_lines_of_the_clean_stack": [{"line": "Si 2p", "layer": "Si", "inner_atoms": 72, "of_which_a_hole_counts_in_the_mean": 1, "shift_eV": "the zero", "Si 2p binding energy from the valence edge of Si, eV": {"HSE06": 99.15, "r²SCAN": 99.28, "PBEsol": 99.6}, "standard_deviation_of_their_initial_state_shifts_in_PBEsol_eV": 0.08, "slope_of_the_layer's_initial_state_shifts_along_z_in_PBEsol_eV_per_nm": -0.02, "part of the line that is screening by the other layers, in the continuum model, eV": 0.02}, {"line": "Si 2p", "layer": "amorphous SiO₂", "inner_atoms": 17, "of_which_a_hole_counts_in_the_mean": 3, "shift_eV": {"HSE06": 4.18, "r²SCAN": 4.29, "PBEsol": 3.9}, "Si 2p binding energy from the valence edge of Si, eV": {"HSE06": 103.33, "r²SCAN": 103.57, "PBEsol": 103.5}, "standard_deviation_of_their_initial_state_shifts_in_PBEsol_eV": 0.23, "slope_of_the_layer's_initial_state_shifts_along_z_in_PBEsol_eV_per_nm": 0.71, "part of the line that is screening by the other layers, in the continuum model, eV": -0.23}, {"line": "O 1s", "layer": "amorphous SiO₂", "inner_atoms": 27, "of_which_a_hole_counts_in_the_mean": 3, "shift_eV": "the zero", "O 1s binding energy from the valence edge of Si, eV": {"HSE06": 532.31, "r²SCAN": 532.62, "PBEsol": 532.79}, "standard_deviation_of_their_initial_state_shifts_in_PBEsol_eV": 0.16, "slope_of_the_layer's_initial_state_shifts_along_z_in_PBEsol_eV_per_nm": 0.71, "part of the line that is screening by the other layers, in the continuum model, eV": -0.23}], "the_same_atoms_in_the_clean_stack": [{"atom": "Si104", "place": "0.9 Å into the Si from interface 1", "bonds_angstrom": {"O196": 1.639, "O144": 1.647, "Si96": 2.307, "Si89": 2.341}, "iao_charge": 1.03, "Si 2p shift, eV": {"HSE06": 1.67, "r²SCAN": 1.7, "PBEsol": 1.49}, "parts_of_PBEsol's_shift_eV": {"initial_state": 0.8, "final_state": 0.69}}, {"atom": "Si89", "place": "2.4 Å into the Si from interface 1", "bonds_angstrom": {"O107": 1.638, "Si83": 2.319, "Si104": 2.341, "Si86": 2.341}, "iao_charge": 0.47, "Si 2p shift, eV": {"HSE06": 0.52, "r²SCAN": 0.53, "PBEsol": 0.45}, "parts_of_PBEsol's_shift_eV": {"initial_state": 0.08, "final_state": 0.37}}, {"atom": "O144", "place": "0.4 Å into the Si from interface 1", "bonds_angstrom": {"Si101": 1.644, "Si104": 1.647}, "bond_angles_degrees": [143], "iao_charge": -0.89, "O 1s shift, eV": {"HSE06": -1.31, "r²SCAN": -1.3, "PBEsol": -1.3}, "parts_of_PBEsol's_shift_eV": {"initial_state": 0.11, "final_state": -1.41}}], "with_the_defect": [{"charge": "0", "net_spin_moment_mu_B": 0, "Fermi levels at which our DFT code's HSE06 has it lowest of the charges that stayed at the defect, in eV over the valence edge of Si where that layer comes nearest, in a gap of 1.13 eV": [0.0, 1.13], "place": "1.5 Å into the Si from interface 1", "new_bonds_angstrom": {"Si89–S209": 2.12, "Si95–Si96": 2.37, "Si103–Si104": 2.31, "Si104–S209": 2.12}, "broken_bonds_angstrom": {"Si89–Si104": 3.56, "Si95–Si103": 3.61, "Si96–Si104": 3.41}, "atoms_with_a_hole": [{"atom": "S209", "which": "added", "place": "1.9 Å into the Si from interface 1", "bonds_angstrom": {"Si89": 2.118, "Si104": 2.125}, "bond_angles_degrees": [114], "iao_charge": -0.45, "S 2p₃/₂ binding energy from the valence edge of Si, eV": {"HSE06": 161.4, "r²SCAN": 161.6, "PBEsol": 161.85}}, {"atom": "Si104", "which": "bonded to the added S", "place": "0.1 Å into the Si from interface 1", "bonds_angstrom": {"O144": 1.629, "O196": 1.634, "S209": 2.125, "Si103": 2.308}, "iao_charge": 1.2, "Si 2p shift, eV": {"HSE06": 2.38, "r²SCAN": 2.41, "PBEsol": 2.13}, "parts_of_PBEsol's_shift_eV": {"initial_state": 1.29, "final_state": 0.84}, "change_eV": {"HSE06": 0.71, "r²SCAN": 0.71, "PBEsol": 0.64}, "parts_of_PBEsol's_change_eV": {"initial_state": 0.49, "final_state": 0.15}}, {"atom": "Si89", "which": "bonded to the added S", "place": "2.7 Å into the Si from interface 1", "bonds_angstrom": {"O107": 1.612, "S209": 2.118, "Si83": 2.291, "Si86": 2.304}, "iao_charge": 0.74, "Si 2p shift, eV": {"HSE06": 1.11, "r²SCAN": 1.13, "PBEsol": 0.96}, "parts_of_PBEsol's_shift_eV": {"initial_state": 0.52, "final_state": 0.44}, "change_eV": {"HSE06": 0.59, "r²SCAN": 0.6, "PBEsol": 0.52}, "parts_of_PBEsol's_change_eV": {"initial_state": 0.45, "final_state": 0.07}}, {"atom": "O144", "which": "2.5 Å from the defect's centre", "place": "0.1 Å into the Si from interface 1", "bonds_angstrom": {"Si104": 1.629, "Si101": 1.659}, "bond_angles_degrees": [145], "iao_charge": -0.88, "O 1s shift, eV": {"HSE06": -0.87, "r²SCAN": -0.86, "PBEsol": -0.9}, "parts_of_PBEsol's_shift_eV": {"initial_state": 0.42, "final_state": -1.32}, "change_eV": {"HSE06": 0.43, "r²SCAN": 0.43, "PBEsol": 0.4}, "parts_of_PBEsol's_change_eV": {"initial_state": 0.32, "final_state": 0.08}}], "near_atoms_angstrom": {"S209": [0.0, -0.69, -0.34], "Si89": [1.06, 0.97, -1.12], "Si104": [-1.05, -0.29, 1.46], "O144": [-1.61, 1.25, 1.47], "O107": [1.87, 1.77, 0.02], "O196": [0.1, -0.65, 2.56], "Si86": [-0.34, 2.4, -2.27], "Si83": [2.48, -0.37, -2.31], "Si96": [-2.42, -2.42, -0.81], "Si101": [-2.65, 2.31, 0.74], "Si103": [-2.56, -2.03, 1.51], "Si97": [1.8, 3.05, 1.0], "Si131": [0.87, -2.05, 2.95], "Si87": [-3.11, -0.42, -1.97], "Si88": [-0.41, -3.17, -1.94], "O190": [2.09, -2.43, 1.96], "Si78": [-1.73, 0.91, -3.41], "Si75": [0.96, -1.79, -3.4], "O191": [-0.14, -3.33, 2.94], "O174": [-4.2, 0.26, 3.02], "Si73": [1.13, 3.79, -3.45]}, "PBEsol's initial-state changes of the near atoms' lines, with no hole, eV": {"Si89 2p": 0.45, "Si104 2p": 0.49, "O144 1s": 0.32, "O107 1s": 0.17, "O196 1s": 0.06, "Si86 2p": 0.04, "Si83 2p": -0.08, "Si96 2p": 0.41, "Si101 2p": 0.3, "Si103 2p": -0.39, "Si97 2p": 0.17, "Si131 2p": 0.13, "Si87 2p": 0.18, "Si88 2p": 0.15, "O190 1s": 0.18, "Si78 2p": 0.16, "Si75 2p": 0.13, "O191 1s": 0.03, "O174 1s": -0.07, "Si73 2p": 0.08}}], "agreement_of_the_functionals_on_the_changes": {"margin": 0.1, "all methods": {"on_each_atom's_sign": {"agree": 3, "disagree": 0}, "on_each_pair's_order": {"agree": 3, "disagree": 0}}, "r²SCAN against HSE06": {"on_each_atom's_sign": {"agree": 3, "disagree": 0}, "on_each_pair's_order": {"agree": 3, "disagree": 0}, "mean_difference": 0.00333, "mean_absolute_difference_as_percent_of_the_mean_size": 0.6, "mean_absolute_difference_in_changes_between_atoms_as_percent_of_their_mean_size": 3.6}, "PBEsol against HSE06": {"on_each_atom's_sign": {"agree": 3, "disagree": 0}, "on_each_pair's_order": {"agree": 3, "disagree": 0}, "mean_difference": -0.0567, "mean_absolute_difference_as_percent_of_the_mean_size": 9.8, "mean_absolute_difference_in_changes_between_atoms_as_percent_of_their_mean_size": 14.3}}, "median minutes for one hole on 32 CPUs, with each functional starting from the last one's orbitals": {"PBEsol": 2.2, "r²SCAN": 3.1, "HSE06": 10.8}, "run_times": ["single points of the ground state in VASP, in PBEsol, then r²SCAN, then HSE06, 2 runs (208 to 209 atoms): 1,495 to 1,527 s each on 32 vCPUs (AMD EPYC, Intel Xeon).", "single points with a core hole in VASP, in PBEsol, then r²SCAN, then HSE06, 14 runs (208 to 209 atoms): 739 to 1,185 s each on 32 vCPUs (AMD EPYC, Intel Xeon)."]}